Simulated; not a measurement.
{"subject": "A step of wet etching: the Si–N bond of SiF₃–NHSiH₃, attacked in water by HF, with 1 further water molecule", "context": "The cluster is a free molecule that stands for one site of silicon nitride, with no lattice to hold it. The etchant is met in dilute HF. Clusters and etchants are crossed systematically, so this needn't be a workable etch, and one step's rate isn't a film's etch rate.", "cluster_smiles": "F[Si:1](F)(F)[NH:2][SiH3]", "etchant_smiles": "[FH:3]", "numbered_atoms": "1 is the centre, 2 leaves it, and 3 or an atom like it attacks. Protons on N, O, S and halogens are free to move, so the names are of the starting forms.", "total_charge": 0, "method": {"search": "A learned potential (OrbMol-v2), with a correction for the solvent that we fitted to DFT, searched at random for the complexes, intermediates and saddles, with protons passing directly or by way of the other molecules. It kept only paths on which the named etchant breaks the named bond, though a water may bind the centre too, and which leave the cluster's other bonds whole. So an attack by another of the molecules, on another bond or on a capping group may be faster. Most of that search ran on a quicker network that we taught to copy the potential, which then refined the lowest. All structures are closed shells, so no path by way of radicals, or of the solid's own electrons and holes, was searched.", "structures_and_vibrations": "B3LYP-D4 in PySCF, in a C-PCM continuum of water with SMD's radii (but at least 2 Å for metals), then converged the lowest candidates, followed each saddle downhill to both its ends by relaxations in short steps, and gave the vibrations, by differences of its forces. Its basis is def2-SVP on H to F, and def2-TZVP on heavier atoms without the main groups' f functions, with diffuse functions on N, chalcogens and halogens. Every structure, vibration and energy here is from DFT or beyond. ", "energies": "Final energies are single points by PySCF, in the def2-TZVPD basis with density fitting, in SMD's continuum of water at 25 °C, with SMD18's radii for Br and I and at least 2 Å for each metal. Elements past Kr have def2's scalar-relativistic core potentials, and there is no other relativity, no spin–orbit coupling and no counterpoise correction. The second continuum is C-PCM, with 1.2 times the van der Waals radii (1.32 Å for H, and at least 2.4 Å for metals) and no surface tensions. The values in a vacuum are on the same structures. There most ions with two or more negative charges don't bind their last electrons, which only the basis holds in. CCSD(T) is a composite estimate of its basis limit in a vacuum, with ωB97M-V's solvation energy added: Hartree–Fock in quadruple zeta, MP2's correlation extrapolated from triple and quadruple zeta (both by PySCF), and Psi4's DLPNO-CCSD(T) less its local MP2 in triple zeta, with its normal cut-offs, but for a tight one on pairs and looser ones on triples. The bases are jun-cc-pV(n+d)Z for H, B to F and Al to Cl, cc-pwCVnZ for the d block, and aug-cc-pwCVnZ less its highest diffuse shell for the heavier p block, with core potentials from Cu on. The d block's outer cores and the heavier p block's d shells are correlated, and other cores are frozen. On 14 small reactions of ours, the local approximation was 0.014 eV (0.6% of their mean size) from canonical CCSD(T) on average, and at most 0.04 eV (3%), and bound every complex a little too weakly.", "charges_and_bond_orders": "Charges, Wiberg's bond orders (both in intrinsic atomic orbitals) and frontier levels are ωB97M-V's in SMD. Atoms are numbered by their lines in that point's own structure, and angles are in degrees.", "free_energies": "A free energy adds to each method's energy the zero-point and thermal terms of a rigid rotor and harmonic oscillator, with Grimme's free-rotor entropy for soft modes, at 1 mol/L. Each state is the lowest arrangement that was found for it, with no symmetry number or entropy of conformers, so values are for one bond. Changes of conformer and of hydrogen bonds, the moves of protons away from an intermediate's centre or within the reactants' and products' complexes, and a metal's uptake of water are all taken to be fast.", "barriers_and_rates": "The barrier is the largest rise in free energy along the path, from the separate reactants, their complex, or any intermediate that is reached before that rise's top. B3LYP-D4, with estimated thermal terms, judges which minima off the path are so reached. But where such a minimum seemed deep enough to raise the barrier, and its way in lay within about 30 kJ/mol of that top, ωB97M-V at 25 °C settles it for all methods. Every method's barrier is along the path that is lowest by ωB97M-V, which needn't be its own lowest. Rates are Eyring's, with no tunnelling or recrossing. The continuum is that of pure water at 25 °C at every temperature, which is a rough stand-in for a hot or concentrated bath, and its own entropy is counted in the energy. Bringing molecules together costs a gas's entropy here, so a barrier from the separate reactants probably grows too fast with temperature, by roughly 15 kJ/mol in 100 K, and these rates give no reliable activation energy."}, "known_errors": "These calculations missed their check against measurements, in every method. On 31 measured rates of molecules in water, ωB97M-V's barriers are 13 kJ/mol (17%) off on average, which is over a hundredfold in rate. It orders 49 of 53 clearly different pairs of molecules' rates rightly, but its differences are about as far off as the measured ones are large. Against 19 etch rates of Si, Ge and their compounds, each taken as one site's barrier, it's 27 kJ/mol (30%) off, and orders only 16 of 21 clear pairs rightly, so it doesn't predict selectivities. Its 22 activation energies are 30 kJ/mol (51%) too low on average. No molecule tested an oxidation, fluoride's attack on Si, or any bond of Si or Ge but Si–O, and nothing tested HfO₂, ZrO₂, a low-k film or any III–V compound but AlN. For Si–N bonds, ωB97M-V's barriers are 38 kJ/mol (40%) too low on average against six etch rates of silicon nitride, and they wrongly make it faster than silica in dilute HF. In our own tests, three new searches in place of the one, with an earlier and less thorough way of following them up, moved 102 barriers by 4 kJ/mol (6%) on average, 13 of them by over 10, and by at most 26. Converging and vibrating the structures again in a triple-zeta basis on every atom moved 21 smaller cases' barriers by 1.2 kJ/mol (1.4%) on average, and by at most 4. The forces leave out the grid's response. Adding it, on a finer grid, moved 34 structures' free energies by 0.3 kJ/mol on average (0.4% of a typical barrier), and by at most 3.", "separate_reactants": {"about": "The zero of every level is the cluster alone at 1 mol/L, and the etchant together with its waters at 1 mol/L, each in the continuum.", "cluster": {"centre": "Si2", "centre's_charge": 2.09, "centre's_neighbours": [{"atoms": "Si2–N5", "group": "NH(Si), which leaves", "length_ang": 1.665, "bond_order": 0.86, "charge": -1.22, "hydrogen_bonds_accepted": 0}, {"atoms": "Si2–F1", "group": "F", "length_ang": 1.595, "bond_order": 0.65, "charge": -0.57, "hydrogen_bonds_accepted": 0, "angle_from_the_leaving_atom": 115}, {"atoms": "Si2–F3", "group": "F", "length_ang": 1.59, "bond_order": 0.65, "charge": -0.57, "hydrogen_bonds_accepted": 0, "angle_from_the_leaving_atom": 111}, {"atoms": "Si2–F4", "group": "F", "length_ang": 1.592, "bond_order": 0.65, "charge": -0.57, "hydrogen_bonds_accepted": 0, "angle_from_the_leaving_atom": 113}], "highest_filled_eV": -10.574, "lowest_empty_eV": 0.729, "imaginary_modes_counted_as_real_per_cm": ["52i"]}, "etchant_with_its_waters": {"molecules": "HF + H₂O", "highest_filled_eV": -12.33}}, "mechanism": "associative: the centre takes a new group, and the bond breaks afterwards", "lowest_path_found": [{"point": "the reactants' complex", "molecules": "Si₂H₄NF₃ + HF + H₂O", "free_energy_at_25_C_kJ_per_mol": {"ωB97M-V": 24.8, "PBE0-D3(BJ)": 23.2, "r²SCAN-D4": 21.7, "LC-ωPBE-D3(BJ)": 25.8, "CCSD(T)": 27.1, "ωB97M-V in C-PCM": 29.1}, "energy_without_thermal_terms_by_ωB97M-V_kJ_per_mol": -14.8, "centre": "Si2", "centre's_charge": 2.08, "centre's_neighbours": [{"atoms": "Si2–N5", "group": "NH(Si), which leaves", "length_ang": 1.663, "bond_order": 0.87, "charge": -1.23, "hydrogen_bonds_accepted": 0}, {"atoms": "Si2–F1", "group": "F", "length_ang": 1.593, "bond_order": 0.65, "charge": -0.57, "hydrogen_bonds_accepted": 0, "angle_from_the_leaving_atom": 113}, {"atoms": "Si2–F3", "group": "F", "length_ang": 1.591, "bond_order": 0.65, "charge": -0.57, "hydrogen_bonds_accepted": 0, "angle_from_the_leaving_atom": 112}, {"atoms": "Si2–F4", "group": "F", "length_ang": 1.596, "bond_order": 0.65, "charge": -0.57, "hydrogen_bonds_accepted": 0, "angle_from_the_leaving_atom": 115}]}, {"point": "saddle 1", "what": "Between the two ends of its descents, Si2–F7 forms and H13 moves from F7 to O8.", "unstable_mode_per_cm": "207i", "that_mode_mostly_changes": ["Si2–F7", "O8–H13", "F7–H13"], "free_energy_at_25_C_kJ_per_mol": {"ωB97M-V": 29.8, "PBE0-D3(BJ)": 34.5, "r²SCAN-D4": 24.0, "LC-ωPBE-D3(BJ)": 34.0, "CCSD(T)": 40.5, "ωB97M-V in C-PCM": 38.7}, "energy_without_thermal_terms_by_ωB97M-V_kJ_per_mol": -16.1, "centre": "Si2", "centre's_charge": 2.03, "centre's_neighbours": [{"atoms": "Si2–N5", "group": "NH(Si), which leaves", "length_ang": 1.683, "bond_order": 0.84, "charge": -1.21, "hydrogen_bonds_accepted": 0}, {"atoms": "Si2–F1", "group": "F", "length_ang": 1.605, "bond_order": 0.63, "charge": -0.58, "hydrogen_bonds_accepted": 0, "angle_from_the_leaving_atom": 121}, {"atoms": "Si2–F3", "group": "F", "length_ang": 1.607, "bond_order": 0.63, "charge": -0.58, "hydrogen_bonds_accepted": 0, "angle_from_the_leaving_atom": 121}, {"atoms": "Si2–F4", "group": "F", "length_ang": 1.63, "bond_order": 0.59, "charge": -0.61, "hydrogen_bonds_accepted": 0, "angle_from_the_leaving_atom": 101}, {"atoms": "Si2–F7", "group": "FH", "length_ang": 2.195, "bond_order": 0.2, "charge": -0.53, "hydrogen_bonds_accepted": 0, "angle_from_the_leaving_atom": 82}], "other_changing_bonds": [{"atoms": "F7–H13", "length_ang": 1.116, "bond_order": 0.43}, {"atoms": "O8–H13", "length_ang": 1.236, "bond_order": 0.39}], "other_imaginary_modes_counted_as_real_per_cm": ["72i"]}, {"point": "intermediate 1", "what": "an adduct", "molecules": "Si₂H₄NF₄⁻ + H₃O⁺", "free_energy_at_25_C_kJ_per_mol": {"ωB97M-V": 24.9, "PBE0-D3(BJ)": 31.1, "r²SCAN-D4": 21.3, "LC-ωPBE-D3(BJ)": 28.6, "CCSD(T)": 34.1, "ωB97M-V in C-PCM": 44.8}, "energy_without_thermal_terms_by_ωB97M-V_kJ_per_mol": -27.2, "centre": "Si2", "centre's_charge": 2.0, "centre's_neighbours": [{"atoms": "Si2–N5", "group": "NH(Si), which leaves", "length_ang": 1.706, "bond_order": 0.8, "charge": -1.2, "hydrogen_bonds_accepted": 0}, {"atoms": "Si2–F1", "group": "F", "length_ang": 1.676, "bond_order": 0.54, "charge": -0.64, "hydrogen_bonds_accepted": 0, "angle_from_the_leaving_atom": 95}, {"atoms": "Si2–F3", "group": "F", "length_ang": 1.634, "bond_order": 0.6, "charge": -0.6, "hydrogen_bonds_accepted": 0, "angle_from_the_leaving_atom": 124}, {"atoms": "Si2–F4", "group": "F", "length_ang": 1.634, "bond_order": 0.6, "charge": -0.6, "hydrogen_bonds_accepted": 0, "angle_from_the_leaving_atom": 124}, {"atoms": "Si2–F7", "group": "F", "length_ang": 1.802, "bond_order": 0.4, "charge": -0.56, "hydrogen_bonds_accepted": 1, "angle_from_the_leaving_atom": 88}]}, {"point": "saddle 2", "what": "Between the two ends of its descents, H13 moves from O8 to N5.", "unstable_mode_per_cm": "188i", "that_mode_mostly_changes": ["N5–H13"], "free_energy_at_25_C_kJ_per_mol": {"ωB97M-V": 46.5, "PBE0-D3(BJ)": 52.3, "r²SCAN-D4": 41.8, "LC-ωPBE-D3(BJ)": 50.8, "CCSD(T)": 56.3, "ωB97M-V in C-PCM": 64.5}, "energy_without_thermal_terms_by_ωB97M-V_kJ_per_mol": -12.8, "centre": "Si2", "centre's_charge": 2.0, "centre's_neighbours": [{"atoms": "Si2–N5", "group": "NH(Si), which leaves", "length_ang": 1.735, "bond_order": 0.74, "charge": -1.19, "hydrogen_bonds_accepted": 1}, {"atoms": "Si2–F1", "group": "F", "length_ang": 1.764, "bond_order": 0.45, "charge": -0.61, "hydrogen_bonds_accepted": 1, "angle_from_the_leaving_atom": 90}, {"atoms": "Si2–F3", "group": "F", "length_ang": 1.628, "bond_order": 0.61, "charge": -0.59, "hydrogen_bonds_accepted": 0, "angle_from_the_leaving_atom": 123}, {"atoms": "Si2–F4", "group": "F", "length_ang": 1.635, "bond_order": 0.6, "charge": -0.6, "hydrogen_bonds_accepted": 0, "angle_from_the_leaving_atom": 121}, {"atoms": "Si2–F7", "group": "F", "length_ang": 1.686, "bond_order": 0.52, "charge": -0.63, "hydrogen_bonds_accepted": 0, "angle_from_the_leaving_atom": 93}], "other_changing_bonds": [{"atoms": "N5–H13", "length_ang": 2.006, "bond_order": 0.07}]}, {"point": "intermediate 2", "what": "an adduct", "molecules": "Si₂H₅NF₄ + H₂O", "free_energy_at_25_C_kJ_per_mol": {"ωB97M-V": -29.5, "PBE0-D3(BJ)": -25.5, "r²SCAN-D4": -33.2, "LC-ωPBE-D3(BJ)": -28.2, "CCSD(T)": -27.1, "ωB97M-V in C-PCM": -27.1}, "energy_without_thermal_terms_by_ωB97M-V_kJ_per_mol": -81.2, "centre": "Si2", "centre's_charge": 2.07, "centre's_neighbours": [{"atoms": "Si2–N5", "group": "NH₂(Si), which leaves", "length_ang": 1.928, "bond_order": 0.47, "charge": -0.96, "hydrogen_bonds_accepted": 0}, {"atoms": "Si2–F1", "group": "F", "length_ang": 1.656, "bond_order": 0.58, "charge": -0.62, "hydrogen_bonds_accepted": 0, "angle_from_the_leaving_atom": 179}, {"atoms": "Si2–F3", "group": "F", "length_ang": 1.623, "bond_order": 0.6, "charge": -0.59, "hydrogen_bonds_accepted": 0, "angle_from_the_leaving_atom": 88}, {"atoms": "Si2–F4", "group": "F", "length_ang": 1.627, "bond_order": 0.59, "charge": -0.59, "hydrogen_bonds_accepted": 0, "angle_from_the_leaving_atom": 87}, {"atoms": "Si2–F7", "group": "F", "length_ang": 1.622, "bond_order": 0.61, "charge": -0.59, "hydrogen_bonds_accepted": 0, "angle_from_the_leaving_atom": 88}]}, {"point": "saddle 3", "what": "Between the two ends of its descents, Si2–O8 forms.", "unstable_mode_per_cm": "78i", "that_mode_mostly_changes": ["Si2–O8"], "free_energy_at_25_C_kJ_per_mol": {"ωB97M-V": -20.4, "PBE0-D3(BJ)": -12.6, "r²SCAN-D4": -22.8, "LC-ωPBE-D3(BJ)": -16.7, "CCSD(T)": -16.5, "ωB97M-V in C-PCM": -18.7}, "energy_without_thermal_terms_by_ωB97M-V_kJ_per_mol": -73.9, "centre": "Si2", "centre's_charge": 2.06, "centre's_neighbours": [{"atoms": "Si2–N5", "group": "NH₂(Si), which leaves", "length_ang": 1.925, "bond_order": 0.47, "charge": -0.95, "hydrogen_bonds_accepted": 0}, {"atoms": "Si2–F1", "group": "F", "length_ang": 1.654, "bond_order": 0.58, "charge": -0.61, "hydrogen_bonds_accepted": 0, "angle_from_the_leaving_atom": 170}, {"atoms": "Si2–F3", "group": "F", "length_ang": 1.617, "bond_order": 0.6, "charge": -0.6, "hydrogen_bonds_accepted": 0, "angle_from_the_leaving_atom": 93}, {"atoms": "Si2–F4", "group": "F", "length_ang": 1.632, "bond_order": 0.6, "charge": -0.6, "hydrogen_bonds_accepted": 0, "angle_from_the_leaving_atom": 87}, {"atoms": "Si2–F7", "group": "F", "length_ang": 1.637, "bond_order": 0.58, "charge": -0.59, "hydrogen_bonds_accepted": 0, "angle_from_the_leaving_atom": 86}, {"atoms": "Si2–O8", "group": "OH₂", "length_ang": 3.009, "bond_order": 0.04, "charge": -0.78, "hydrogen_bonds_accepted": 1, "angle_from_the_leaving_atom": 67}]}, {"point": "intermediate 3", "what": "an adduct", "molecules": "Si₂H₇NOF₄", "free_energy_at_25_C_kJ_per_mol": {"ωB97M-V": -44.6, "PBE0-D3(BJ)": -33.2, "r²SCAN-D4": -46.0, "LC-ωPBE-D3(BJ)": -42.3, "CCSD(T)": -35.4, "ωB97M-V in C-PCM": -37.0}, "energy_without_thermal_terms_by_ωB97M-V_kJ_per_mol": -111.9, "centre": "Si2", "centre's_charge": 2.0, "centre's_neighbours": [{"atoms": "Si2–N5", "group": "NH₂(Si), which leaves", "length_ang": 1.951, "bond_order": 0.44, "charge": -0.94, "hydrogen_bonds_accepted": 0}, {"atoms": "Si2–F1", "group": "F", "length_ang": 1.67, "bond_order": 0.53, "charge": -0.64, "hydrogen_bonds_accepted": 0, "angle_from_the_leaving_atom": 87}, {"atoms": "Si2–F3", "group": "F", "length_ang": 1.66, "bond_order": 0.55, "charge": -0.63, "hydrogen_bonds_accepted": 0, "angle_from_the_leaving_atom": 90}, {"atoms": "Si2–F4", "group": "F", "length_ang": 1.678, "bond_order": 0.51, "charge": -0.62, "hydrogen_bonds_accepted": 0, "angle_from_the_leaving_atom": 88}, {"atoms": "Si2–F7", "group": "F", "length_ang": 1.665, "bond_order": 0.56, "charge": -0.63, "hydrogen_bonds_accepted": 0, "angle_from_the_leaving_atom": 175}, {"atoms": "Si2–O8", "group": "OH₂", "length_ang": 1.953, "bond_order": 0.35, "charge": -0.68, "hydrogen_bonds_accepted": 0, "angle_from_the_leaving_atom": 85}]}, {"point": "held point 1", "what": "No lower saddle was found for this part, in which Si2–N5 breaks. In its place this is the structure relaxed with Si2–N5 held apart, from which DFT falls to the bonded side when it's let go.", "force_left_on_that_bond_eV_per_ang": 0.11, "free_energy_at_25_C_kJ_per_mol": {"ωB97M-V": 6.0, "PBE0-D3(BJ)": 16.3, "r²SCAN-D4": 2.6, "LC-ωPBE-D3(BJ)": 13.7, "CCSD(T)": 10.4, "ωB97M-V in C-PCM": 10.1}, "energy_without_thermal_terms_by_ωB97M-V_kJ_per_mol": -43.9, "centre": "Si2", "centre's_charge": 2.1, "centre's_neighbours": [{"atoms": "Si2–N5", "group": "NH₂(Si), which leaves", "length_ang": 3.416, "bond_order": 0.03, "charge": -1.03, "hydrogen_bonds_accepted": 0}, {"atoms": "Si2–F1", "group": "F", "length_ang": 1.637, "bond_order": 0.59, "charge": -0.61, "hydrogen_bonds_accepted": 0, "angle_from_the_leaving_atom": 86}, {"atoms": "Si2–F3", "group": "F", "length_ang": 1.61, "bond_order": 0.62, "charge": -0.58, "hydrogen_bonds_accepted": 0, "angle_from_the_leaving_atom": 69}, {"atoms": "Si2–F4", "group": "F", "length_ang": 1.607, "bond_order": 0.62, "charge": -0.59, "hydrogen_bonds_accepted": 0, "angle_from_the_leaving_atom": 177}, {"atoms": "Si2–F7", "group": "F", "length_ang": 1.61, "bond_order": 0.62, "charge": -0.59, "hydrogen_bonds_accepted": 0, "angle_from_the_leaving_atom": 68}, {"atoms": "Si2–O8", "group": "OH₂", "length_ang": 1.923, "bond_order": 0.38, "charge": -0.67, "hydrogen_bonds_accepted": 0, "angle_from_the_leaving_atom": 86}]}, {"point": "the products' complex", "molecules": "SiHOF₄⁻ + SiH₆N⁺", "free_energy_at_25_C_kJ_per_mol": {"ωB97M-V": -63.0, "PBE0-D3(BJ)": -56.7, "r²SCAN-D4": -68.1, "LC-ωPBE-D3(BJ)": -60.9, "CCSD(T)": -57.7, "ωB97M-V in C-PCM": -61.4}, "energy_without_thermal_terms_by_ωB97M-V_kJ_per_mol": -124.1, "centre": "Si2", "centre's_charge": 2.06, "centre's_neighbours": [{"atoms": "Si2–N5", "group": "NH₃(Si), which leaves", "length_ang": 3.836, "bond_order": 0, "charge": -0.78, "hydrogen_bonds_accepted": 0}, {"atoms": "Si2–F1", "group": "F", "length_ang": 1.635, "bond_order": 0.59, "charge": -0.6, "hydrogen_bonds_accepted": 0}, {"atoms": "Si2–F3", "group": "F", "length_ang": 1.635, "bond_order": 0.6, "charge": -0.6, "hydrogen_bonds_accepted": 0}, {"atoms": "Si2–F4", "group": "F", "length_ang": 1.693, "bond_order": 0.51, "charge": -0.64, "hydrogen_bonds_accepted": 0}, {"atoms": "Si2–F7", "group": "F", "length_ang": 1.691, "bond_order": 0.53, "charge": -0.65, "hydrogen_bonds_accepted": 0}, {"atoms": "Si2–O8", "group": "OH", "length_ang": 1.669, "bond_order": 0.69, "charge": -0.89, "hydrogen_bonds_accepted": 1}]}], "barrier": {"at_25_C_kJ_per_mol": {"ωB97M-V": 50.6, "PBE0-D3(BJ)": 52.3, "r²SCAN-D4": 48.6, "LC-ωPBE-D3(BJ)": 56.0, "CCSD(T)": 56.3, "ωB97M-V in C-PCM": 64.5}, "range_over_the_methods_kJ_per_mol": 15.9, "that_range_as_percent_of_ωB97M-V's_barrier": 31, "by_ωB97M-V_it_runs": "from intermediate 3 to held point 1", "its_parts_by_ωB97M-V_kJ_per_mol": {"energy_in_a_vacuum": 32.1, "the_continuum": 35.9, "zero_point_energy": -11.5, "thermal_enthalpy": 3.3, "minus_T_times_entropy": -9.3}, "the_same_rise_by_the_structures'_B3LYP-D4_kJ_per_mol": 55.0}, "rates": [{"celsius": 25, "barrier_by_ωB97M-V_kJ_per_mol": 50.6, "log10_of_the_rate_per_second_with_1_mol_per_L_of_etchant": {"ωB97M-V": 3.9, "PBE0-D3(BJ)": 3.6, "r²SCAN-D4": 4.3, "LC-ωPBE-D3(BJ)": 3.0, "CCSD(T)": 2.9, "ωB97M-V in C-PCM": 1.5}}, {"celsius": 80, "barrier_by_ωB97M-V_kJ_per_mol": 55.6, "log10_of_the_rate_per_second_with_1_mol_per_L_of_etchant": {"ωB97M-V": 4.6, "PBE0-D3(BJ)": 3.8, "r²SCAN-D4": 5.3, "LC-ωPBE-D3(BJ)": 4.0, "CCSD(T)": 3.2, "ωB97M-V in C-PCM": 2.0}}], "ways_into_side_wells": [{"from": "the reactants' complex", "to": "an adduct", "point": "held point 2", "what": "No lower saddle was found for this part, in which Si2–O8 forms. In its place this is the structure relaxed with Si2–O8 held apart, from which DFT falls to the bonded side when it's let go.", "force_left_on_that_bond_eV_per_ang": 0.09, "free_energy_at_25_C_kJ_per_mol": {"ωB97M-V": 47.8, "PBE0-D3(BJ)": 50.2, "r²SCAN-D4": 46.4, "LC-ωPBE-D3(BJ)": 51.2, "CCSD(T)": 49.3, "ωB97M-V in C-PCM": 49.2}, "energy_without_thermal_terms_by_ωB97M-V_kJ_per_mol": 8.0, "centre": "Si2", "centre's_charge": 2.09, "centre's_neighbours": [{"atoms": "Si2–N5", "group": "NH(Si), which leaves", "length_ang": 1.692, "bond_order": 0.8, "charge": -1.19, "hydrogen_bonds_accepted": 1}, {"atoms": "Si2–F1", "group": "F", "length_ang": 1.589, "bond_order": 0.66, "charge": -0.56, "hydrogen_bonds_accepted": 0, "angle_from_the_leaving_atom": 111}, {"atoms": "Si2–F3", "group": "F", "length_ang": 1.585, "bond_order": 0.66, "charge": -0.56, "hydrogen_bonds_accepted": 0, "angle_from_the_leaving_atom": 113}, {"atoms": "Si2–F4", "group": "F", "length_ang": 1.588, "bond_order": 0.66, "charge": -0.56, "hydrogen_bonds_accepted": 0, "angle_from_the_leaving_atom": 113}, {"atoms": "Si2–O8", "group": "OH₂", "length_ang": 3.367, "bond_order": 0, "charge": -0.8, "hydrogen_bonds_accepted": 0, "angle_from_the_leaving_atom": 71}], "other_imaginary_modes_counted_as_real_per_cm": ["18i"]}, {"from": "an adduct", "to": "an adduct", "point": "saddle 4", "what": "Between the two ends of its descents, H13 moves from O8 to F7 and H14 moves from F7 to N5.", "unstable_mode_per_cm": "608i", "that_mode_mostly_changes": ["F7–H14", "N5–H14"], "free_energy_at_25_C_kJ_per_mol": {"ωB97M-V": 62.1, "PBE0-D3(BJ)": 59.3, "r²SCAN-D4": 50.4, "LC-ωPBE-D3(BJ)": 58.4, "CCSD(T)": 72.2, "ωB97M-V in C-PCM": 65.8}, "energy_without_thermal_terms_by_ωB97M-V_kJ_per_mol": 12.5, "centre": "Si2", "centre's_charge": 2.03, "centre's_neighbours": [{"atoms": "Si2–N5", "group": "NH₂(Si), which leaves", "length_ang": 1.781, "bond_order": 0.64, "charge": -1.07, "hydrogen_bonds_accepted": 0}, {"atoms": "Si2–F1", "group": "F", "length_ang": 1.648, "bond_order": 0.57, "charge": -0.61, "hydrogen_bonds_accepted": 0, "angle_from_the_leaving_atom": 95}, {"atoms": "Si2–F3", "group": "F", "length_ang": 1.61, "bond_order": 0.64, "charge": -0.57, "hydrogen_bonds_accepted": 0, "angle_from_the_leaving_atom": 119}, {"atoms": "Si2–F4", "group": "F", "length_ang": 1.611, "bond_order": 0.63, "charge": -0.58, "hydrogen_bonds_accepted": 0, "angle_from_the_leaving_atom": 121}, {"atoms": "Si2–O8", "group": "OH₂", "length_ang": 1.925, "bond_order": 0.39, "charge": -0.69, "hydrogen_bonds_accepted": 0, "angle_from_the_leaving_atom": 85}], "other_changing_bonds": [{"atoms": "N5–H14", "length_ang": 1.261, "bond_order": 0.45}, {"atoms": "F7–H13", "length_ang": 1.646, "bond_order": 0.11}, {"atoms": "F7–H14", "length_ang": 1.182, "bond_order": 0.37}]}], "net_reaction": {"about": "That bond's reaction with the neutral reagent, between separate molecules in the continuum with no explicit water, each at 1 mol/L but for water, which is pure. Against eight measured equilibria, ωB97M-V's net reactions are 28 kJ/mol (109%) too favourable for the four in which HF replaces a borate's OH, and 6 (47%) off on average for the rest. Against the NBS tables (Wagman et al., J. Phys. Chem. Ref. Data 11, Suppl. 2, 1982), ωB97M-V in SMD hydrates a lone HF 14 kJ/mol (43%) too weakly, and a water 4 kJ/mol (16%) too strongly, which by itself makes the side with HF too high.", "smiles": "F + F[Si](F)(F)N[SiH3] >> F[Si](F)(F)F + N[SiH3]", "free_energy_at_25_C_kJ_per_mol": {"ωB97M-V": -42.2, "PBE0-D3(BJ)": -39.2, "r²SCAN-D4": -49.1, "LC-ωPBE-D3(BJ)": -36.0, "CCSD(T)": -45.0, "ωB97M-V in C-PCM": -45.2}, "energy_without_thermal_terms_by_ωB97M-V_kJ_per_mol": -36.1}, "other_saddles_or_held_points": {"about": "These are the structures' own B3LYP-D4 energies, with no thermal terms, above the reactants' complex. None is on the paths above.", "list": [{"between": ["the products' complex", "intermediate 2"], "is_a_saddle": true, "energy_kJ_per_mol": 13.3, "changing_bonds_ang": ["Si–N 3.02", "N–H 2.32"]}, {"between": ["intermediate 3", "an adduct"], "is_a_saddle": true, "energy_kJ_per_mol": 32.0, "changing_bonds_ang": ["Si–F 2.21", "F–H 1.15", "O–H 1.23"]}]}, "starts_in_the_search": 12345, "doubts": ["Some of these results are doubtful; see the notes after them."], "series": ["Si–NHSiH₃, with NH₂ or F on the centre, in which what changes is the number of F groups on the centre", "Si–NHSiH₃, with OH or F on the centre, in which what changes is the number of F groups on the centre", "SiF–NHSiH₃, with F or NHSiH₃ on the centre, in which what changes is the number of NHSiH₃ groups on the centre", "SiF₃ bound to N, in which what changes is the group that leaves", "SiF₃ bound to SiH₃ through a bridge, in which what changes is the bridge", "SiF₃–NHSiH₃ with each etchant"], "structures_ang": {"the separate cluster": ["F -2.493 -0.786 0.443", "Si -0.960 -1.150 0.191", "F -0.866 -1.523 -1.352", "F -0.737 -2.488 1.025", "N 0.131 0.044 0.590", "Si 0.981 1.204 -0.412", "H 0.312 0.137 1.595", "H 0.671 2.580 0.040", "H 0.517 0.998 -1.800", "H 2.444 0.985 -0.320"], "the reactants' complex": ["F 1.021 -2.024 -0.047", "Si 0.781 -0.748 -0.971", "F 0.839 -1.239 -2.484", "F 2.099 0.129 -0.767", "N -0.651 0.028 -0.637", "Si -1.846 0.748 -1.692", "F -0.783 0.223 2.302", "O 1.625 0.013 2.734", "H -0.843 0.135 0.371", "H -3.143 0.040 -1.568", "H -1.338 0.637 -3.077", "H -2.044 2.171 -1.329", "H 0.196 0.137 2.481", "H 1.951 -0.873 2.506", "H 2.138 0.623 2.177"], "saddle 1": ["F -0.249 2.090 1.781", "Si -0.683 0.568 1.515", "F 0.394 -0.431 2.166", "F -1.831 0.452 2.666", "N -1.551 0.134 0.141", "Si -1.140 -0.009 -1.548", "F 0.939 0.771 0.050", "O 2.702 -0.777 -0.096", "H -2.528 -0.085 0.348", "H -0.721 1.276 -2.153", "H -2.394 -0.451 -2.209", "H -0.096 -1.030 -1.801", "H 1.764 0.023 -0.019", "H 2.988 -0.869 -1.023", "H 2.408 -1.663 0.182"], "intermediate 1": ["F -1.905 2.160 0.707", "Si -0.981 0.861 0.190", "F -0.985 1.401 -1.352", "F -2.203 -0.187 0.464", "N 0.288 1.150 1.294", "Si 1.782 0.296 1.521", "F -0.039 -0.551 -0.414", "O -0.606 -2.056 -2.256", "H 0.147 1.951 1.907", "H 2.502 0.995 2.617", "H 1.585 -1.119 1.923", "H 2.645 0.312 0.313", "H -0.381 -1.397 -1.479", "H -1.579 -2.132 -2.337", "H -0.271 -1.685 -3.097"], "saddle 2": ["F -0.420 0.661 2.012", "Si -0.510 -0.821 1.060", "F -1.898 -1.176 1.831", "F 0.858 -1.297 1.819", "N -0.445 0.118 -0.398", "Si -0.462 -0.534 -2.021", "F -0.553 -2.275 0.209", "O 1.418 1.868 0.784", "H -0.873 1.045 -0.329", "H 0.724 -1.392 -2.245", "H -0.402 0.629 -2.941", "H -1.687 -1.311 -2.337", "H 1.124 1.298 0.016", "H 0.790 1.562 1.519", "H 2.336 1.625 1.021"], "intermediate 2": ["F 2.005 0.497 -2.675", "Si 1.197 0.054 -1.300", "F 1.640 -1.499 -1.464", "F -0.220 0.576 -1.906", "N 0.225 -0.445 0.288", "Si -1.304 -1.407 0.103", "F 2.108 1.025 -0.374", "O -0.534 2.054 1.442", "H 0.872 -0.937 0.919", "H -1.483 -2.182 1.347", "H -2.392 -0.431 -0.088", "H -1.146 -2.294 -1.065", "H -1.167 1.997 2.175", "H -0.017 0.440 0.792", "H 0.216 2.550 1.806"], "saddle 3": ["F 0.132 2.195 -2.069", "Si -0.117 0.770 -1.268", "F 0.045 -0.202 -2.550", "F -1.692 1.144 -1.060", "N -0.428 -0.704 -0.069", "Si 0.930 -1.860 0.284", "F 1.324 0.939 -0.510", "O -0.605 1.651 1.567", "H -0.705 -0.234 0.812", "H 1.684 -2.067 -0.966", "H 1.750 -1.247 1.343", "H 0.303 -3.117 0.746", "H -1.266 -1.212 -0.378", "H 0.062 1.870 2.236", "H -1.418 2.074 1.883"], "intermediate 3": ["F 0.283 -2.169 -0.832", "Si -0.296 -0.616 -1.043", "F -1.899 -1.025 -0.912", "F -0.583 1.034 -1.140", "N -0.188 -0.419 0.895", "Si -0.589 1.192 1.625", "F -0.238 -0.755 -2.702", "O 1.586 -0.093 -1.040", "H 0.754 -0.701 1.198", "H -0.507 1.006 3.091", "H 0.425 2.161 1.176", "H -1.964 1.545 1.230", "H 1.800 0.741 -1.494", "H 2.220 -0.763 -1.349", "H -0.803 -1.138 1.297"], "held point 1": ["F 2.581 0.077 0.709", "Si 1.163 -0.392 1.381", "F 0.453 1.029 1.120", "F 1.675 -0.519 2.899", "N -0.092 -0.234 -1.792", "Si -0.956 1.255 -1.860", "F 1.170 -1.825 0.646", "O -0.608 -0.924 1.908", "H 0.757 -0.344 -2.345", "H -1.655 1.531 -3.151", "H 0.002 2.366 -1.640", "H -1.992 1.245 -0.799", "H -0.611 -1.110 -1.773", "H -1.135 -0.323 2.465", "H -0.752 -1.832 2.232"], "the products' complex": ["F -0.345 -1.251 2.614", "Si -1.044 0.039 1.893", "F -2.676 0.105 1.953", "F -1.138 -0.828 0.441", "N 0.620 0.642 -1.511", "Si 0.895 -1.166 -1.712", "F -0.953 0.905 3.342", "O -0.139 1.186 1.087", "H -0.097 1.005 -2.155", "H 1.821 -1.266 -2.857", "H 1.517 -1.627 -0.461", "H -0.411 -1.770 -2.014", "H 1.473 1.187 -1.699", "H 0.311 0.896 -0.533", "H 0.167 1.941 1.611"], "held point 2": ["F -2.203 1.506 1.818", "Si -0.927 1.258 0.905", "F 0.348 1.700 1.738", "F -1.061 2.293 -0.292", "N -0.849 -0.353 0.393", "Si 0.477 -1.513 0.685", "F -0.952 -0.250 -2.307", "O 1.697 0.896 -1.175", "H -1.765 -0.815 0.478", "H 0.925 -2.080 -0.604", "H 1.578 -0.817 1.375", "H -0.082 -2.587 1.535", "H -0.927 -0.279 -1.343", "H 2.537 0.418 -1.240", "H 1.204 0.622 -1.965"], "saddle 4": ["F 2.480 0.003 0.734", "Si 1.278 0.365 -0.334", "F 1.782 1.878 -0.557", "F 1.732 -0.757 -1.397", "N -0.039 0.051 0.823", "Si -0.839 -1.572 0.863", "F -1.731 1.661 0.152", "O -0.133 0.738 -1.589", "H 0.315 0.251 1.769", "H -1.825 -1.513 1.958", "H 0.192 -2.601 1.111", "H -1.476 -1.756 -0.455", "H -0.878 1.284 -1.204", "H -0.950 0.893 0.597", "H 0.093 1.077 -2.473"]}, "notes_on_the_results": {"doubts": ["The highest point of the climb is held point 1, and no saddle, so the barrier is only a rough one."]}, "run_times": ["search by a learned potential (OrbMol-v2) plus a model of solvation, 3 runs (5 to 15 atoms): 31 to 954 s each on 16 vCPUs (AMD EPYC, Intel Xeon).", "convergence of saddles, with the descents to their ends, by B3LYP-D4 in C-PCM water, in PySCF, 9 runs (15 atoms): 175 to 554 s each on 4 vCPUs (AMD EPYC, Intel Xeon).", "relaxation of the lowest candidates by B3LYP-D4 in C-PCM water, in PySCF, 11 runs (2 to 15 atoms): 12 to 355 s each on 4 vCPUs (AMD EPYC, Intel Xeon).", "vibrations by B3LYP-D4 in C-PCM water, in PySCF, 11 runs (15 atoms): 123 to 213 s each on 16 vCPUs (AMD EPYC, Intel Xeon).", "def2-TZVPD single points in PySCF, in four functionals in SMD water, and in ωB97M-V also in C-PCM and a vacuum, 18 runs (2 to 15 atoms): 11 to 280 s each on 4 vCPUs (AMD EPYC, Intel Xeon).", "relaxed scan of a bond by B3LYP-D4 in C-PCM water, in PySCF (15 atoms): 243 s on 4 vCPUs (AMD EPYC).", "search by a learned potential (OrbMol-v2) plus a model of solvation, 5 runs (2 to 10 atoms): 11 to 243 s each on 4 vCPUs (AMD EPYC, Intel Xeon).", "vibrations by B3LYP-D4 in C-PCM water, in PySCF, 5 runs (2 to 10 atoms): 7 to 110 s each on 4 vCPUs (AMD EPYC)."]}